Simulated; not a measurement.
{"formula": "CoCrO4·H2O", "space_group": "C2/c", "property": "Bader charges", "method": {"name": "r²SCAN+U (U = 2.3 eV on Co and 1 eV on Cr), with Bader's analysis of the density", "program": "our DFT code", "known_error": "In our tests on over 100 crystals, our DFT code's and VASP's mean charges of an element differed by 0.01 e in the median, and by about 0.3 e at most, in perchlorates, where our DFT code's match a calculation with all the electrons."}, "notes": ["Sites are numbered by element in the order of the structure's list, and are given only where an element's atoms differ by 0.05 e or more.", "A Bader charge is not an oxidation state: in a salt it's usually smaller, and in an alloy it also counts how the atoms share the space.", "Our own script averages the atoms' charges, and gives any maximum of the density on a bond between two like atoms of a non-metal or metalloid to those atoms.", "The remaining notes are on the crystal's structure and ground state.", "In our tests on oxides, the gap in r²SCAN with a U missed measured ones by 0.5 eV on average, and was about as often too wide as too narrow.", "r²SCAN+U can choose the wrong magnetic order, or give one to a crystal that really has none."], "structure": {"cell": {"a": 7.005, "b": 8.125, "c": 7.745, "beta": 117.97}, "sites": [["Co", "4a", 0, 0, 0], ["Cr", "4e", 0, 0.332, 0.25], ["O", "4e", 0, 0.869, 0.25], ["O", "8f", 0.1107, 0.2149, 0.1462], ["O", "8f", 0.1895, 0.4461, 0.4152], ["H", "8f", 0.1279, 0.2033, 0.7996]], "relaxed_in": "r²SCAN+U (U = 2.3 eV on Co and 1 eV on Cr)", "starting_structure": "a calculated one from the Open Quantum Materials Database"}, "values": {"mean_charges_e": {"Co": 1.51, "Cr": 2.21, "O": -1.0, "H": 0.65}, "charges_of_unlike_sites_e": {"O1": -1.24, "O2": -0.97, "O3": -0.92}, "mean_basin_volumes_Å3": {"Co": 9.1, "Cr": 7.1, "O": 15.5, "H": 1.8}}, "ground_state": {"method": "r²SCAN+U", "program": "our DFT code", "energy_above_hull_meV_per_atom": 0, "magnetic_order": "antiferromagnetic"}, "run_times": {"this_property": ["Our DFT code, r²SCAN+U single point with Bader charges (18 atoms, 243 k-points, spin-polarised): 73 s on 16 vCPUs (Intel Xeon)."]}}